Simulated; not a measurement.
{"material": "amorphous Sb₁₆Te₅₇S₂₇", "nominal_atomic_percent": {"S": 27.0, "Sb": 16.0, "Te": 57.0}, "how_its_cells_were_made": "A learned potential (a NEP) cooled 6 melts of about 100 atoms (starting temperature 1200 K) at 0.7 K/ps, under 0.3 GPa, and another, PET-MAD, annealed them. VASP, in r²SCAN+rVV10 without spin, then relaxed each glass's atoms and volume at 0 K. The melts were cooled under a load, which was chosen to bring six trial glasses near their measured densities. So fast a quench leaves more disorder than a real glass has, and the composition may really crystallise or unmix.", "cell": "Number 4 of 6. One cell's values scatter about the glass's.", "atoms_in_the_cell": {"S": 27, "Sb": 16, "Te": 57}, "structure": {"method": "A learned potential's quench, last relaxed in r²SCAN+rVV10 by our DFT code.", "cubic_cell_side_angstrom": 14.797, "positions_angstrom": {"S": [[4.48, 8.73, 2.97], [7.67, 4.86, 4.99], [10.46, 0.28, 12.78], [1.46, 2.31, 8.43], [8.46, 12.61, 11.4], [8.85, 5.2, 1.88], [10.15, 13.48, 3.52], [5.17, 3.98, 7.27], [5.54, 6.2, 0.76], [4.25, 5.47, 4.01], [2.45, 2.45, 3.77], [3.23, 14.56, 10.31], [13.44, 0.91, 7.42], [4.86, 14.59, 4.0], [6.66, 0.14, 8.91], [4.33, 4.16, 13.48], [8.51, 2.87, 7.79], [13.43, 0.11, 11.17], [14.14, 0.25, 0.0], [4.39, 3.15, 10.34], [10.32, 0.29, 9.13], [2.87, 1.41, 0.52], [1.23, 2.69, 12.16], [12.91, 12.42, 8.45], [9.14, 12.13, 8.27], [5.92, 2.8, 1.77], [5.24, 11.81, 8.82]], "Sb": [[5.57, 3.52, 4.81], [6.1, 6.82, 3.1], [7.4, 5.06, 7.46], [3.73, 3.78, 1.09], [5.53, 13.57, 10.66], [3.57, 2.0, 12.46], [0.82, 1.36, 1.93], [6.81, 12.98, 7.33], [14.62, 14.07, 9.18], [3.82, 1.45, 8.55], [8.56, 13.63, 13.58], [7.16, 4.36, 0.26], [10.87, 13.46, 10.89], [11.57, 14.08, 7.22], [1.69, 4.04, 10.18], [11.57, 14.34, 1.67]], "Te": [[6.23, 9.69, 10.66], [6.79, 8.16, 12.96], [9.82, 7.98, 4.17], [8.1, 0.93, 5.44], [12.08, 3.48, 1.07], [0.33, 13.83, 12.92], [13.51, 8.14, 0.27], [7.35, 4.9, 11.0], [9.01, 7.67, 1.37], [1.65, 7.59, 11.59], [12.4, 6.88, 3.66], [4.4, 7.65, 9.36], [4.06, 12.64, 5.2], [4.69, 8.07, 6.61], [12.53, 3.02, 12.13], [13.49, 4.56, 10.07], [8.9, 10.77, 1.33], [7.22, 13.99, 3.45], [10.92, 11.82, 14.54], [6.73, 1.15, 12.95], [1.03, 11.53, 10.61], [14.77, 14.48, 5.31], [1.43, 13.4, 2.98], [13.86, 6.72, 12.6], [10.74, 3.51, 8.63], [13.92, 12.31, 1.85], [1.39, 9.6, 4.51], [9.33, 9.75, 8.43], [12.72, 1.5, 3.7], [6.95, 9.95, 5.94], [6.04, 10.54, 3.31], [10.21, 10.96, 3.85], [13.62, 10.92, 12.17], [2.68, 6.04, 7.49], [12.16, 4.75, 5.45], [0.61, 5.85, 2.88], [11.33, 9.29, 6.62], [0.3, 7.47, 7.93], [4.87, 13.72, 0.21], [14.76, 4.21, 0.71], [2.51, 12.28, 14.52], [9.48, 8.54, 12.49], [1.07, 10.02, 7.23], [9.29, 1.53, 1.23], [11.1, 4.94, 13.59], [9.75, 6.26, 10.76], [2.74, 7.36, 14.11], [8.72, 2.48, 11.58], [10.86, 6.1, 7.53], [9.83, 2.53, 3.72], [6.07, 11.26, 14.24], [13.59, 10.19, 3.74], [3.99, 11.02, 12.21], [12.6, 8.65, 10.92], [0.83, 3.85, 4.81], [2.23, 13.66, 7.02], [1.21, 9.37, 0.43]]}}, "density": {"method": "The volume that VASP's r²SCAN+rVV10 gave after the learned potential's quench.", "known_error": "It was about 4% under the measured density in 32 chalcogenide glasses and films.", "g_per_cm3": 5.17}, "thermal_conductivity": {"method": "Calculated by the harmonic theory of Allen and Feldman, in r²SCAN+rVV10 without spin, by our plane-wave PAW DFT code. That relaxed the cell's atoms again at its volume, to 0.003 eV/Å, and found its force constants by perturbation theory, at 300 eV and Γ. They were interpolated to 4×4×4 wavevectors. The long-ranged forces of the Born charges are left out in this cell, where the filled and empty levels at that k-point, which may be a defect's, lie within 0.5 eV, and the levels there are smeared by 0.05 eV. A mode's diffusivity sums its couplings to the others by the heat flux, and we gave that sum's delta function a Gaussian's standard deviation of 0.32 meV, which is four spacings of the lower half of the modes. The modes have Bose–Einstein statistics, and the structure is frozen at every temperature. Anharmonicity, the long free paths of sound waves, any electrons' heat and a film's interfaces are left out.", "known_error": "It usually reads low, and it failed its check on changes. For about 35 chalcogenide glasses and films at room temperature, it gave a median of about 0.75 of the measured value, and 0.6 to 1.15 for eight in ten. Most bulk selenides read about 0.7, as did Ge₂Sb₂Te₅, the best-measured film, while one laboratory's films and two Te-rich glasses mostly read high. It followed the changes among bulk Ge–Ga–Se glasses, but among like tellurides it did worse than assuming none. Other temperatures are unchecked, and many such glasses soften or crystallise below 600 K.", "at_300_k_w_per_m_k": 0.145, "along_x_y_and_z_at_300_k_w_per_m_k": [0.149, 0.137, 0.149], "by_temperature_w_per_m_k": {"100 K": 0.133, "150 K": 0.14, "200 K": 0.143, "250 K": 0.144, "300 K": 0.145, "400 K": 0.146, "500 K": 0.146, "600 K": 0.147}}, "run_times": ["r²SCAN+rVV10 relaxation, perturbation theory and Allen–Feldman sums in our DFT code (100 atoms): 866 s on 16 vCPUs (AMD EPYC)."]}